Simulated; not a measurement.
{"formula": "Ba2BiInSe5", "space_group": "Cmc2_1", "property": "relaxed structure and ground state", "method": {"name": "revPBE", "program": "dft", "in_general": "The crystal is relaxed with density functional theory in a plane-wave PAW code, using revPBE, a GGA functional, with spin. DFT starts from a learned potential's guess (PET-MAD or PET-OMat) where that lies near the starting structure, and from the starting structure too where the guess goes far. A few collinear magnetic orders are tried wherever a moment survives, and the relaxation keeps the starting symmetry unless such an order lowers it. All this is at 0 K, for perfectly ordered crystals, without zero-point energy, spin–orbit coupling, a Hubbard U or long-range dispersion forces.", "caveats": ["Spin–orbit coupling, which is left out, may narrow or close this gap. In our tests on 266 insulators with bismuth, pooled over methods from PBE and r²SCAN to hybrids and G₀W₀, it took 0.45 eV off the gap in the median, and up to 1.7."]}, "values": {"volume_Å3_per_atom": 32.65, "density_g_per_cm3": 5.61, "formation_energy_eV_per_atom": -1.191, "band_gap_eV": 1.13, "least_direct_gap_eV": 1.31, "magnetic_order": "none"}, "structure": {"cell": {"a": 4.398, "b": 19.666, "c": 13.592}, "sites": [["Ba", "4a", 0, 0.114, 0], ["Ba", "4a", 0, 0.1274, 0.37], ["Bi", "4a", 0, 0.2158, 0.6585], ["In", "4a", 0, 0.4404, 0.2415], ["Se", "4a", 0, 0.0463, 0.6307], ["Se", "4a", 0, 0.2836, 0.0134], ["Se", "4a", 0, 0.3128, 0.3129], ["Se", "4a", 0, 0.3561, 0.6818], ["Se", "4a", 0, 0.4971, 0.9092]], "relaxed_in": "revPBE", "starting_structure": "a measured one from the Crystallography Open Database", "before_relaxation": {"space_group": "Cmc2_1", "cell": {"a": 4.328, "b": 19.117, "c": 13.181}, "sites": [["Ba", "4a", 0, 0.1128, 0], ["Ba", "4a", 0, 0.1284, 0.3758], ["Bi", "4a", 0, 0.218, 0.6638], ["In", "4a", 0, 0.4408, 0.2426], ["Se", "4a", 0, 0.0444, 0.6325], ["Se", "4a", 0, 0.2837, 0.0185], ["Se", "4a", 0, 0.3123, 0.321], ["Se", "4a", 0, 0.3587, 0.6855], ["Se", "4a", 0, 0.4965, 0.9127]]}}, "measured": ["Measured at an unlisted temperature: a = 4.328 Å, b = 19.117 Å and c = 13.181 Å (Lin et al., Journal of Materials Chemistry, 2012; COD 7215114). The relaxed volume is 7.8% larger. In the measured cell, the relaxed fractional coordinates put every atom within 0.06 Å of its measured place."], "notes_on_the_results": {"notes": ["Relaxed Ba₂BiInSe₅: space group Cmc2_1, 18 atoms in the primitive cell, 32.65 Å³ per atom, 5.61 g/cm³", "Neighbours: Ba1 and Ba2 have 8 Se at 3.33 to 3.89 Å. Bi has 6 Se at 2.78 to 3.35 Å [BiSe₆ octahedron, uneven bonds, angles 84 to 96°]. In has 4 Se (1 at 2.59, 2 at 2.68 and 1 at 2.69 Å) [InSe₄ tetrahedron, angles 97 to 117°]. Se1 has 2 In at 2.68 Å (110° apart), 1 Bi at 3.35 Å and 2 Ba at 3.62 and 3.89 Å. Se2 has 2 Bi at 2.95 Å (96° apart) and 3 Ba (1 at 3.34 and 2 at 3.42 Å). Se3 has 1 In at 2.69 Å, 2 Bi at 3.09 Å and 3 Ba (2 at 3.66 and 1 at 3.73 Å). Se4 has 1 Bi at 2.78 Å and 4 Ba (2 at 3.36 and 2 at 3.39 Å). Se5 has 1 In at 2.59 Å and 4 Ba (2 at 3.33 and 2 at 3.41 Å). The shortest Bi–In distance is 3.94 Å.", "Formation energy: −1.191 eV per atom, from bcc Ba (space group Im-3m), rhombohedral Bi (space group R-3m), tetragonal In (space group I4/mmm) and trigonal Se (space group P3_121).", "Magnetism: no moments survive from a start with parallel spins.", "Band gap (revPBE): 1.13 eV, indirect, from a point near k = (0.26, 0.97, 0) to Γ. The least direct gap is 1.31 eV, at Γ. Spin–orbit coupling, which is left out, may narrow or close this gap. In our tests on 266 insulators with bismuth, pooled over methods from PBE and r²SCAN to hybrids and G₀W₀, it took 0.45 eV off the gap in the median, and up to 1.7. Here k is in the reciprocal axes of the conventional cell."]}, "run_times": {"this_calculation": ["revPBE single point, 2 runs (18 atoms): 35 s (20 k-points, spin-polarised) and 46 s (80 k-points) on 4 vCPUs (AMD EPYC).", "revPBE relaxation (18 atoms, 20 k-points, 8 steps): 1.7 min on 4 vCPUs (Intel Xeon).", "revPBE single point with band energies (18 atoms, 20 k-points, bands at 54 k-points): 21 s on 16 vCPUs (AMD EPYC).", "revPBE single point with band energies, 2 runs (18 atoms, 20 k-points): 45 s (bands at 19 k-points) and 67 s (bands at 14 k-points) on 4 vCPUs.", "Together these used 25 vCPU-minutes."]}}